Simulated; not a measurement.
{"formula": "LaPdSbO6", "space_group": "P312", "property": "point defect", "of": {"defect": "W on Sb's site"}, "method": {"name": "r²SCAN supercell at one k-point, searched from several starting structures in PBEsol, relaxed in VASP, given its energies by single points in our DFT code, corrected for its size, and set against HSE06's band edges", "program": "VASP 6.6.1 for the supercells' structures, with our DFT code for their energies, our DFT code for the band edges and the permittivity, and pydefect 0.10.1 for the correction", "known_error": "Twenty donors' levels were 0.15 eV from measured ones on average, but the seven deeper than 0.1 eV were 0.4 off and the worst 1.4; formation energies were 0.5 eV off for Schottky and Frenkel pairs, nearly all in halides, and a like calculation of neutral oxygen vacancies was 0.8 eV off. All those tests but the oxygen vacancies' had VASP's energies for the supercells, and not our DFT code's. The cells weren't relaxed again in our DFT code, which would usually change the energies only slightly. A capture's relaxation and emission peak are more sensitive to that."}, "notes": ["Charges from +1 to −1 were calculated, in a supercell of 72 atoms whose images lie 10.5 Å apart. There, at one mean-value k-point, away from Γ, VASP relaxed ten defect structures with PBEsol, and then, with r²SCAN, the best at each charge that the defect held. A relaxation stops, often at its first step in the second functional, once it is predicted to gain under 4 meV more in the first or 8 meV in the second, and that gain is counted. One that runs out of steps may have up to 50 meV left. The size correction (after Kumagai and Oba) uses a static permittivity of 12.9 to 15.3 by axis.", "Where W has a partly filled d or f shell, its levels are less sure, since r²SCAN misplaces such a shell.", "Spin–orbit coupling is left out, though it is strong in the 5d shell of W, so any level or spin that involves that shell is less sure.", "The remaining notes are on the crystal's structure and ground state.", "In our tests on compounds of Rh, Ir, Pd, Pt or Au with oxygen or a halogen, the gap in r²SCAN was typically 30 to 50% narrower than HSE06's, which may itself be too wide."], "caution": "Some of these results are doubtful; see the notes after them.", "values": {"host_band_gap_eV": 3.55, "stable_charges": [1, 0, -1], "transition_levels": [{"charges": "+1/0", "above_valence_band_eV": 2.55, "below_conduction_band_eV": 1.0}, {"charges": "0/-1", "above_valence_band_eV": 3.01, "below_conduction_band_eV": 0.54}], "formation_energy_with_fermi_level_at_valence_band_top_eV": {"+1": -1.11, "0": 1.44, "-1": 4.45}, "formation_energy_with_fermi_level_in_mid_gap_eV": 0.66, "growth_for_these_energies": {"chemical_potentials_from_elements_at_0_K_eV": {"W": -8.03, "Sb": -4.06}, "in_equilibrium_with": ["solid LaSbO₄ from the Materials Project", "solid PdO from the Materials Project", "solid La₂W₂O₉ from the Materials Project"]}, "unpaired_electrons": {"+1": 0, "0": 1, "-1": 0}, "capture_of_a_carrier": {"charge_before": 0, "captures": "hole", "zero_phonon_line_eV": 2.55, "relaxation_energy_eV": null, "mean_phonon_energy_meV": null, "huang_rhys_factor": null, "classical_barrier_to_nonradiative_capture_eV": null, "emission_peak_if_radiative_eV": null, "emission_width_at_300_K_eV": null}}, "structure": {"cell": {"a": 5.232, "c": 5.237}, "sites": [["La", "1a", 0, 0, 0], ["Pd", "1d", "1/3", "2/3", 0.5], ["Sb", "1f", "2/3", "1/3", 0.5], ["O", "6l", 0.3673, 0.0014, 0.7107]], "relaxed_in": "r²SCAN", "starting_structure": "a calculated one, made by putting other elements into a structure from the Materials Project or the Crystallography Open Database and relaxing it with the learned potential PET-OMat"}, "ground_state": {"method": "r²SCAN", "program": "our DFT code", "energy_above_hull_meV_per_atom": 0, "magnetic_order": "none"}, "notes_on_the_results": {"notes": ["Aligned by the mean electrostatic potential, HSE06's valence-band top lies 0.92 eV below r²SCAN's, and its conduction-band bottom 0.44 eV above r²SCAN's, whose gap is 2.19 eV with the supercell's settings. These values leave out spin–orbit coupling, which narrows the ground state's gap by 0.05 eV. Unless it is said below, a deep level stays put while those edges move, so its depth changes by that edge's shift.", "The formation energies and levels are from single points in our DFT code with r²SCAN, at the same k-point, on the structures that VASP relaxed: the perfect cell's and the defect's at charges of +1, 0 and −1. The elements' energies are our DFT code's too, as the chemical potentials are. The structures, the spins, the orbitals that decide which states count and the relaxation that follows a capture are VASP's. So are r²SCAN's own gap and band edges above, and the energy by which the perfect crystal traps a carrier, which therefore compares only roughly with the energies here.", "At a charge of +1, it has 6 O at 1.93 Å, where Sb had 6 O at 1.99 Å. At a charge of 0, with one unpaired electron and 62% of the atoms' spin on one Pd, it has 6 O at 1.84 to 2.00 Å, where Sb had 6 O at 1.99 Å. At a charge of −1, it has 6 O at 1.81 to 2.06 Å, where Sb had 6 O at 1.99 Å, and lies 0.3 Å off the site, and one O atom has moved 0.8 Å off its site.", "By these energies the crystal can't form from O₂ at 1000 K and 1 bar (−1.10 eV for O), so the growth that needs the least of that gas is taken, whether or not it is the best.", "At a charge of 0 the defect can capture a hole from the valence-band top, which frees 2.55 eV. The energy that the atoms then give to phonons is uncertain, since before they move the captured carrier may lie partly in a band, so it isn't given, and nor is what follows from it. Any error in HSE06's gap passes into these energies. Transitions within W's own d or f shells weren't calculated. The hole is taken from its band's edge, though by this method it first traps itself in this crystal, by 0.40 eV, which would lower the zero-phonon line by as much.", "With the Fermi level less than 1.11 eV above the valence-band top its energy is below zero, so it would form until it had pushed the Fermi level back.", "By this method, the last electron at a charge of −1 is bound hardly more deeply, if at all, than one that traps itself in the perfect crystal, which gains 0.79 eV with its self-interaction avoided. So it may belong or pass to the host, and that charge may not be stable. Each charge's spin was chosen at a k-point that splits degenerate levels, and in PBEsol unless another came close there, so a higher one may be the true one. Only the nearest neighbours are listed, so longer bonds may be left out. In such a compound of Pd, HSE06's gap may be too wide as well as too narrow, and the levels' depths err with it. The edges' error also passes into the formation energies of charged states, and of those with a shallow or localised carrier."]}, "run_times": {"this_property": ["Our DFT code, r²SCAN single point, 5 runs: from 6 s (9 atoms, 81 k-points) to 77 s (72 atoms, 1 k-point) on 4 vCPUs, summing to 4.5 min.", "Our DFT code, HSE06 single point with band energies (9 atoms, 81 k-points, bands at 7 k-points): 1.8 min on 16 vCPUs (AMD EPYC).", "Our DFT code, r²SCAN single point with band energies (9 atoms, 6×6×6 k-mesh, bands at 4 k-points): 10 s on 4 vCPUs (AMD EPYC).", "Our DFT code, r²SCAN DFPT Γ-point phonons, permittivity and Born charges with their ground state (9 atoms, 5×5×5 k-mesh, further k-points of its own for the field's response): 99 s on 4 vCPUs (Intel Xeon Platinum 8259CL).", "pydefect, finite-size charge corrections, 11 runs: 2 to 3 s each on 4 vCPUs (AMD EPYC), summing to 25 s.", "Its runs, timed or not, include those on the perfect crystal, and any on an element, but not those behind its hull of competing phases."]}}